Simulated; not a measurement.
{"film": "amorphous InGaZnO₄ of low density (5.53 g/cm³)", "defect": "one added H", "method": "Plane-wave PAW DFT in VASP 6.6.1, with the potentials In_d, Ga_d_GW, Zn, O and H, at 450 eV, in a periodic amorphous cell of about 72 metal atoms, made self-consistent at the one k-point (¼, ¼, ¼). Each run begins with a rough one in PBEsol, which in a charged cell gives a BRMIX warning, as it starts from neutral atoms. Every run is a single point at a structure that r²SCAN relaxed in our DFT code, in a cell that a learned potential had quenched. A defect's structure is a minimum from a search about one site. It needn't be the lowest there, nor its charge the stable one. The cell has one defect for about 100 O, and a uniform background cancels any charge. Its O are matched to the perfect film's by the least movement, which also names any vacant site, and a distance from the defect is from the nearest of that site and its H. r²SCAN and LAK are meta-GGAs, and HSE06 is a screened hybrid. A quadrupole coupling, as NMR sees it, is C_Q = eQV_zz/h, where V_zz is the largest principal value in size of the electric field gradient at the nucleus, with the atoms at rest and no spin. η is that tensor's asymmetry, from 0 to 1, and near 1 the sign of C_Q means little. Q is 2.85783 for ²H, −25.58 for ¹⁷O, 772 for ¹¹⁵In, 107 for ⁷¹Ga and 122 for ⁶⁷Zn, in mb (Pyykkö, Mol. Phys. 116, 1328, 2018), the last good to 8%. The cores are frozen, so their polarisation is left out. The atoms described are any H, any hydroxyl's O, the nearest metal to any H on metal and, where electrons are trapped, the nearby metal or pair of metals whose spheres gain most s electrons in r²SCAN. Beside an H, those must also match the metals that hold the electrons in our DFT code. If that leaves no O or no metal, the most changed one is added, which is that within 4 Å whose 1s level the defect moves most, up or down. In, Ga and Zn count as bonded to O within 2.65, 2.35 and 2.5 Å, and to H within 2.45, 2.2 and 2.25, and H to O within 1.3.", "film's_making": "The film is modelled by 8 cubic, periodic and stoichiometric cells of 168 atoms, with no surface and no hydrogen of their own. A learned potential cooled each from a melt, at 10 K/ps from 1,900 to 700 K, in a swollen box that it then released, which left it less dense, with wider voids. r²SCAN relaxed the cells to zero pressure, though a cube keeps a shear stress of about 1 GPa, and aged them: it put a vacancy (neutral, and +2) or a proton at each O, or a hydride beside each metal atom, relaxed, undid that and relaxed again, and kept any form that was over 0.04 eV lower with no O–O or metal–metal bond. A wider search can still find lower ones. A sputtered or ALD film isn't made so, and its structure may differ.", "known_errors": "Against PySCF's r²SCAN with all electrons in 11 small molecules, the gradients at In, Ga and Zn were on average 10 to 12% too small with the usual potentials, and 2 to 4% with semicore ones, which free the next s and p shells. With either they were about 4% too small at O, and 3% too large at H. In four cells of amorphous InGaZnO₄, semicore potentials raised In's by 10%, Ga's by 9% and Zn's by 4%. No value here is corrected for that. In five defects' cells with the usual potentials, a cutoff of 600 eV or four k-points moved an element's in r²SCAN by under 1% on average. No larger cell was tried, and no second code has repeated a film.", "lab_check": "Against seven measured couplings of Zn, Ga and O in crystalline oxides and hydroxides, r²SCAN's median miss was 20%, which misses our bar of 15%, LAK's 20% and HSE06's 18%. r²SCAN's were 20 to 26% too small at three Ga, 43% at the one Zn, and up to 17% too large at three O. With semicore potentials, which we tried afterwards, its median miss was 18%. We found none at In or H, or in a film.", "series": "Quadrupole couplings: added H atoms in amorphous InGaZnO₄ of low density (5.53 g/cm³)", "cell": {"name": "cell 5, site 101, from a later search", "atoms_with_no_defect": "In24 Ga24 Zn24 O96", "side_Å": 13.09, "film's_density_g/cm³": 5.53}, "charge": "−1", "hydrogen_is": "H on metal", "atoms_within_4_Å_of_the_defect_or_described_below,_by_their_numbers_in_this_cell,_xyz_in_Å": "H 168: 0.00 0.00 0.00; Ga 41: -0.09 -1.20 0.96; O 89: 0.03 2.60 0.32; Ga 42: 0.42 2.15 -1.50; O 164: -1.27 1.50 -1.90; Ga 28: -1.70 -0.25 -2.18; O 130: 0.48 -2.78 0.10; O 114: -1.61 -1.25 1.99; O 94: 1.77 1.13 -2.06; O 82: 1.44 -1.57 2.12; O 101: -0.10 0.96 3.02; O 162: -2.87 -0.99 -0.94; Ga 46: 0.50 2.44 2.08; O 118: -0.57 -1.56 -2.81; Zn 61: -3.16 -0.43 1.00; Zn 65: -2.00 2.71 0.41; Ga 31: 2.22 -2.58 0.74; Zn 66: 0.11 -3.13 -1.77; O 72: 2.24 1.76 2.32; O 74: -3.43 1.45 0.70; In 6: 1.82 0.05 3.44; O 134: 3.41 -1.86 -0.41", "about_this_form": ["This form came from a search for H on metal, which usually isn't the lowest at this charge: in r²SCAN a hydroxyl beside a metal–metal bond is often lower.", "The film doesn't go back once this defect is undone, so its changes include a lasting rearrangement."], "nuclei": [{"nucleus": "²H of atom 168", "is": "an H on metal", "neighbours_(and_how_many_O_each_metal_has)": "Ga at 1.54 Å (3 O); nearest O at 2.62 and 2.73 Å", "C_Q_MHz": {"r²SCAN": 0.083, "LAK": 0.087, "HSE06": 0.083}, "η": {"r²SCAN": 0.06, "LAK": 0.06, "HSE06": 0.06}}, {"nucleus": "¹⁷O of atom 94", "is": "the most changed O within 4 Å", "neighbours_(and_how_many_O_each_metal_has)": "Ga at 1.78 Å (4 O), Ga at 1.79 Å (4 O)", "from_the_defect_Å": 2.94, "in_the_perfect_film": "Ga at 1.79 Å (4 O), Ga at 1.90 Å (4 O), Zn at 2.07 Å (4 O)", "moved_from_there_Å": 2.89, "in_the_perfect_film_in_r²SCAN": {"C_Q_MHz": 5.28, "η": 0.42}, "C_Q_MHz": {"r²SCAN": -6.37, "LAK": -5.91, "HSE06": -6.62}, "η": {"r²SCAN": 0.43, "LAK": 0.4, "HSE06": 0.44}}, {"nucleus": "⁷¹Ga of atom 41", "is": "the nearest metal to an H on metal", "neighbours": "O at 1.83, 1.90 and 1.95 Å; H at 1.54 Å; nearest metal Ga at 2.71 Å", "from_the_defect_Å": 1.54, "in_the_perfect_film": "O at 1.79, 1.80, 1.89 and 1.93 Å; nearest metal In at 3.04 Å", "moved_from_there_Å": 0.64, "in_the_perfect_film_in_r²SCAN": {"C_Q_MHz": 25.7, "η": 0.8}, "C_Q_MHz": {"r²SCAN": 32.9, "LAK": 32.9, "HSE06": 33.7}, "η": {"r²SCAN": 0.71, "LAK": 0.7, "HSE06": 0.7}}], "other_atoms_within_4_Å": {"columns": "the atom (and its neighbours), its distance from the defect in Å, C_Q in MHz in the perfect film in r²SCAN, the same here in r²SCAN, LAK and HSE06, and η here in r²SCAN", "rows": ["O 89 (Ga2Zn) 2.62 4.50 -4.94 -4.63 -5.16 0.88", "Ga 42 (4 O) 2.65 -26.6 -21.3 -21.2 -22.3 0.55", "O 164 (Ga2Zn) 2.73 4.54 4.18 3.84 4.38 0.54", "Ga 28 (4 O) 2.77 -5.4 17.2 17.3 17.8 0.85", "O 130 (Ga2Zn, was GaZn3) 2.83 3.80 3.18 2.88 3.38 0.37", "O 114 (In2GaZn) 2.85 2.78 -2.02 -1.94 -2.15 0.87", "O 82 (InGa2Zn) 3.01 2.98 2.23 2.05 2.38 0.79", "O 101 (In2Ga, was In2Ga2) 3.17 3.24 4.44 4.05 4.67 0.78", "O 162 (InGaZn2) 3.18 -3.15 -2.65 -2.51 -2.74 0.70", "Ga 46 (4 O) 3.24 24.6 16.7 16.8 17.2 0.29", "O 118 (Ga2Zn) 3.26 5.14 5.94 5.59 6.11 0.37", "Zn 61 (4 O) 3.34 19.5 -20.1 -20.3 -20.8 0.82", "Zn 65 (4 O) 3.39 -17.2 -23.7 -23.9 -24.9 0.47", "Ga 31 (4 O) 3.49 -15.3 20.3 20.2 20.8 0.66", "Zn 66 (4 O) 3.60 41.1 -11.7 -11.8 -11.9 0.59", "O 72 (In2Ga) 3.67 4.19 3.96 3.64 4.11 0.08", "O 74 (GaZn2) 3.79 4.47 5.19 4.90 5.32 0.17", "In 6 (5 O) 3.90 293 287 283 305 0.22", "O 134 (In2Ga) 3.90 5.39 5.42 5.06 5.63 0.32"]}, "run_times": ["r²SCAN ground state, with core levels and field gradients, in VASP, 2 runs (168 to 169 atoms): 653 to 793 s each on 16 vCPUs (AMD EPYC, Intel Xeon).", "LAK ground state, with core levels and field gradients, in VASP (169 atoms): 913 s on 16 vCPUs (AMD EPYC).", "HSE06 ground state, with core levels and field gradients, in VASP (169 atoms): 3,534 s on 16 vCPUs (Intel Xeon)."]}